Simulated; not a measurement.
{"title": "A matched pair for the selective deposition of HfO₂: Hf(NEtMe)₄, with SiMe₃(NMe₂) as the inhibitor, on W(110) and on Si₃N₄", "precursor": "Hf(NEtMe)₄ [tetrakis(ethylmethylamido)hafnium]", "inhibitor": "SiMe₃(NMe₂) [(dimethylamino)trimethylsilane]", "co-reactant": "H₂O [water]", "series": ["Selective deposition: each precursor, after SiMe₃(NMe₂) [(dimethylamino)trimethylsilane], on two surfaces. The first is bare W(110), and the second is amorphous Si₃N₄ with 4.3 NH₂ and 4.3 NH per nm²", "Selective deposition: Hf(NEtMe)₄ [tetrakis(ethylmethylamido)hafnium], after each inhibitor, on two surfaces. The first is bare W(110), and the second is amorphous Si₃N₄ with 4.3 NH₂ and 4.3 NH per nm²"], "method": "Plane-wave PAW DFT, on periodic slabs. Learned potentials quenched any glass and proposed the poses and paths, and r²SCAN+rVV10 refined the lowest, so it gives the structures, bond lengths and charges. The other functionals' energies are single points on those structures, with hybrids only where the slab has a gap. A lower pose or path may exist, and only a few sorts of first reaction were searched. On a layer those were up to three sorts at what is left of the surface, and one attack on the inhibitor.", "known_errors": "Such calculations failed our test of whether they predict a measured selectivity. A kinetic rule, which we fixed beforehand, turned their energies into a call of growth on one surface, on the other, or with no selectivity. It was right for 22 of 50 published cases (44%), where always saying “no selectivity” is right for 25. Of the 25 selective cases it got 6 and had 3 backwards, and it called 9 of the other 25 selective. Where all the functionals agreed it was right for 19 of 38. On 24 further cases it got 11, as does that same guess. This tests the slabs, the energies and that rule together, and says nothing of any one energy's accuracy. The simpler comparisons of rates that are given here weren't tested themselves, and neither they nor the methods' agreement should be read as a forecast of whether or where a film grows. Each surface is one small, ideal patch, which is taken to stay as it is. A rate is that of the most reactive site that was found, however scarce, so a face with few such sites can seem as reactive as one with many. Steps, grain boundaries, dirt, later reactions, the precursor's decomposition in the gas and the growth of nuclei are left out, so a ratio of first steps' rates isn't a film's selectivity. This method's transition states missed our check against measurements: r²SCAN+rVV10 put 18 of 19, mostly of small molecules on silicon and metals, lower against the gas than experiments do, and was off by 0.38 eV on average (76% of their mean size, or 3.7 decades in a rate at 250 °C), and rev-vdW-DF2 by 0.30 eV (59%). A second check judged r²SCAN+rVV10's mean errors by pass marks that we fixed beforehand. Its measurements are mostly of small molecules, and its desorptions mostly of weakly bound ones, near 200 K. The 55 free-energy barriers to desorption from metals were 22% off, mostly too high, which passes, but is no better than guessing one value for all (rev-vdW-DF2 was 30% off, mostly too low, and misses). Without Au and Ag r²SCAN+rVV10's error is 32%, which would miss. The 31 on bare oxides and graphite were 18% off, which passes (rev-vdW-DF2 was 29% off, and misses). The 20 prefactors of desorption were 1.5 decades off, mostly too high, which only just passes, but is no better than guessing one value for all. The 16 free-energy barriers to a first reaction on metals were 26% off, mostly too low, which misses (rev-vdW-DF2 was 26% off, mostly too low, and misses). The 14 free-energy barriers to a layer's decomposition on metals were 51% off, mostly too high, which misses, and is no better than guessing one value for all (rev-vdW-DF2 was 50% off, and misses). The worst was four times too high, in a perfect layer that left its fragments no free site, and 3 more layers gave no value. The 10 chances that a precursor reacts at a collision were 4.2 decades off, too high in 8, which misses, and is no better than guessing one value for all (rev-vdW-DF2 was 4.0 decades off, too high in 8, and misses). About half of those references are our estimates from the dose that saturates a face, whereas the calculation is for its best site. The 12 chances that H₂ or CH₄ reacts at a collision with a metal were 1.6 decades off, too high in 12, which passes (rev-vdW-DF2 was 1.0 decades off, too high in 10, and passes). The 43 full layers' densities were 27% off, which misses. On metals the outcome was right for 42 of 43 molecules that react on heating, and 18 of 27 that leave whole, which misses. Another 5 of its slowest cases hadn't ended. No rate was checked for a precursor of Mo, Ru or Hf, on a native oxide, or for any precursor on a layer. The Si₃N₄ slab isn't in its lowest form. The values here count from the slab as it was prepared, unless they say otherwise.", "definitions": "Energies are electronic ones, in eV, with no zero-point term. A binding energy, a top and a reaction energy count from the surface and the molecule apart, and are negative where they lie lower. A reaction's top is its highest saddle, or what stands in for one, and its products may lie higher still. Its barrier is that top above the whole molecule's bound state, as it's given. No barrier was searched between that state and the gas or a path's start, so the desorption barrier is taken as the binding's size. A reaction's values are those of the site where its path was followed, and its product may lie lower at another. A table of the fastest reaction's rates takes each method's own fastest at each temperature. But on a layer each reaction's way in from the gas was followed too, and gives the top where it's the harder step. A layer's loss counts from the intact layer, with any co-reactant apart. It's that of one of the better-held molecules, so a weaker one may go sooner, and the last ones later. A method that has no value for it is given r²SCAN+rVV10's in the fates. Those and the uptakes are a freshly dosed layer's, before any co-reactant. A star marks what is bound to the surface, and ·H a molecule or ligand that has taken up a hydrogen.", "rates": {"about": "Rates are by transition-state theory, from each named method's energies on r²SCAN+rVV10's structures, with a value for each temperature. The spread is the range of the methods' logarithms. rev-vdW-DF2 and optB88-vdW are close kin, so their agreement shows little. Gases are ideal, with their translation, rigid rotation, symmetry number and spin. Calculated vibrations are r²SCAN+rVV10's harmonic ones, of the whole molecule and of the surface's light atoms that it engages. A small imaginary one counts as real, and any under 50 cm⁻¹ is raised to that. Estimated vibrations come from a rule of ours, which turns a gas's rigid motions into soft vibrations and is fitted to calculated ones, so their prefactors are only typical ones. On 919 calculated states, most of them outside that fit, it misses the free energy's thermal part by 12% on average (about 13-fold in a rate at 280 °C), and by far more with bulky ligands, so it's shifted to match a like calculated state where there is one. For a bulky precursor that is bonded or reacting on an insulator's layer, that shift instead comes from fits of ours to how tightly its structure is held, made on about 4,000 calculated states. With each face left out in turn, they miss those states' thermal part by 5% on average (about threefold in a rate at 250 °C). They're less sure in the most crowded states, and at a top that is no saddle. On a conductor's layer the same fits are used, and are less sure, since they were made on insulators. They're corrected there by half of their mean miss on the clean face, for that precursor or else for others. Every site is taken to cover 0.2 nm², to match the calculated one, to ignore its neighbours and to trap each molecule that strikes it while it's empty. Desorption follows from that by detailed balance. “At once” marks a constant over kT/h, about 10¹³ s⁻¹, where this theory fails and no spread is given. A reaction's rate is how fast an unreacted site is converted for good, if that were its only reaction. A product can fall back until its by-product leaves, or until a further step uses it up, which is assumed to take a second. Only the time that a site spends unreacted is counted, so a rate can exceed that step's. A layer's group that leaves as a molecule counts as lost only once it's in the gas. An H atom that splits off an arriving molecule on a metal is assumed not to return. The rate includes the wait for a molecule, so it can't exceed the collisions, and methods that all reach that limit may still differ on the barrier. Tunnelling, other conformers and a weakly bound molecule's free gliding are left out, so the spread isn't the whole error. These are single steps on an ideal face, and not rates of growth.", "celsius": [150, 250, 350], "pressures_Pa": {"precursor": 10, "inhibitor": 100, "co-reactant": 100}}, "surfaces": {"W(110)": {"is": "bare W(110)", "work_function_eV": {"r²SCAN+rVV10": 4.99}}, "Si₃N₄": {"is": "amorphous Si₃N₄ with 4.3 NH₂ and 4.3 NH per nm²", "note": "This is one patch of 1.2 nm² of one glass, whose sites differ from each other and from other patches'. Its top has tetrahedra that share an edge, which may be unusually reactive.", "slab's_band_edges_from_the_vacuum_eV": {"r²SCAN+rVV10": {"highest_filled": -4.53, "lowest_empty": -0.76}, "HSE06-D3(BJ)": {"highest_filled": -5.15, "lowest_empty": -0.75}}}}, "precursor_on_the_clean_surfaces": {"W(110)": {"cell": "1.13 nm², 64 atoms before the gas, 3×3 k-points and 510 eV", "doubts": ["Some of these results are doubtful; see the notes after them."], "whole_molecule": {"held_by": "3 bonds between its Hf and the face's W and 3 bonds between its N and the face's W", "shortest_distances_Å": {"its Hf to the face's W": 3.0, "its N to the face's W": 2.31}, "its_most_stretched_bond": "Hf–N, by 7%", "bader_charge_of_the_bound_molecule_e": -0.41, "binding_energy_eV": {"r²SCAN+rVV10": -3.84, "rev-vdW-DF2": -3.23, "optB88-vdW": -3.2, "spread": "0.64 eV (17%)"}, "vibrations": "calculated", "desorption": {"log10_prefactor_per_second_at_250_C": 23.9, "log10_rate_constant_per_second": {"r²SCAN+rVV10": [-21.7, -12.9, -7.0], "rev-vdW-DF2": [-14.5, -7.1, -2.2], "optB88-vdW": [-14.1, -6.8, -1.9], "spread": [7.6, 6.1, 5.1]}}}, "fastest_reaction_by_r²SCAN+rVV10_at_250_C": {"equation": "Hf(NEtMe)₄ → C₁₂H₃₁HfN₄* + H*, by C–H scission", "doubts": ["Some of these results are doubtful; see the notes after them."], "sort": "scission of one of its C–H bonds", "lengths_at_its_top_Å": {"C–H, parting": 1.49}, "bader_charge_of_the_gas's_atoms_at_its_end_e": -1.27, "barrier_eV": {"r²SCAN+rVV10": 0.43, "rev-vdW-DF2": 0.41, "optB88-vdW": 0.48, "spread": "0.07 eV (16%)"}, "top_eV": {"r²SCAN+rVV10": -3.41, "rev-vdW-DF2": -2.83, "optB88-vdW": -2.72, "spread": "0.69 eV (20%)"}, "reaction_energy_eV": {"r²SCAN+rVV10": -4.76, "rev-vdW-DF2": -4.0, "optB88-vdW": -3.85, "spread": "0.91 eV (19%)"}, "vibrations": "calculated", "log10_prefactor_per_second_at_250_C": 12.9, "notes_on_the_results": {"doubts": ["On its path the molecule comes near its periodic image, so the values include that contact."]}}, "log10_rate_of_the_fastest_reaction_per_site_per_second": {"r²SCAN+rVV10": [4.1, 4.1, 4.0], "rev-vdW-DF2": [4.1, 4.1, 4.0], "optB88-vdW": [4.1, 4.1, 4.0], "spread": [0.0, 0.0, 0.0]}, "other_reactions": [{"equation": "Hf(NEtMe)₄ → Hf(NEtMe)₃* + NEtMe*", "doubts": ["Some of these results are doubtful; see the notes after them."], "r²SCAN+rVV10": {"top_eV": -3.27, "reaction_energy_eV": -3.97}, "notes_on_the_results": {"doubts": ["At 250 °C its product mostly falls back.", "On its path the molecule comes near its periodic image, so the values include that contact.", "Its reaction energy is that of a lower form of the product, to which no way was calculated."]}}], "notes_on_the_results": {"doubts": ["The bound molecule comes within 2.4 Å of its periodic image, so its energy includes that contact."]}}, "Si₃N₄": {"cell": "2.33 nm², 210 atoms before the gas, 1×1 k-points and 510 eV", "whole_molecule": {"held_by": "1 bond between its Hf and the face's N and 1 hydrogen bond between its N and the face's H", "shortest_distances_Å": {"its Hf to the face's N": 2.6, "its N to the face's H": 2.13}, "bader_charge_of_the_bound_molecule_e": -0.02, "binding_energy_eV": {"r²SCAN+rVV10": -1.25, "rev-vdW-DF2": -0.99, "optB88-vdW": -1.36, "HSE06-D3(BJ)": -1.36, "ωB97M-V": -1.38, "spread": "0.39 eV (31%)"}, "vibrations": "calculated", "desorption": {"log10_prefactor_per_second_at_250_C": 21.3, "log10_rate_constant_per_second": {"r²SCAN+rVV10": [7.7, 10.4, 12.1], "rev-vdW-DF2": [10.9, 12.9, "at once"], "optB88-vdW": [6.4, 9.3, 11.2], "HSE06-D3(BJ)": [6.4, 9.3, 11.2], "ωB97M-V": [6.2, 9.1, 11.1], "spread": [4.7, 3.8, null]}}}, "fastest_reaction_by_r²SCAN+rVV10_at_250_C": {"equation": "N–H* + Hf(NEtMe)₄ → N–Hf(NEtMe)₃* + HNEtMe", "sort": "exchange of its NEtMe with the face's N–H", "lengths_at_its_top_Å": {"N–H, parting": 1.29, "H–N, forming": 1.33, "Hf–N, forming": 2.39}, "barrier_eV": {"r²SCAN+rVV10": 0.48, "rev-vdW-DF2": 0.4, "optB88-vdW": 0.41, "HSE06-D3(BJ)": 0.46, "ωB97M-V": 0.57, "spread": "0.17 eV (35%)"}, "top_eV": {"r²SCAN+rVV10": -0.77, "rev-vdW-DF2": -0.58, "optB88-vdW": -0.95, "HSE06-D3(BJ)": -0.9, "ωB97M-V": -0.81, "spread": "0.37 eV (48%)"}, "reaction_energy_with_the_by_product_in_the_gas_eV": {"r²SCAN+rVV10": -0.68, "rev-vdW-DF2": -0.57, "optB88-vdW": -0.83, "HSE06-D3(BJ)": -0.92, "ωB97M-V": -0.81, "spread": "0.35 eV (51%)"}, "the_same_with_the_product_settled_to_a_lower_form_which_the_rates_do_not_use_eV": {"r²SCAN+rVV10": -0.99, "rev-vdW-DF2": -0.86, "optB88-vdW": -1.12, "HSE06-D3(BJ)": -1.21, "ωB97M-V": -1.11, "spread": "0.35 eV (35%)"}, "desorption_barrier_of_the_by_product_eV": {"r²SCAN+rVV10": 0.59, "rev-vdW-DF2": 0.47, "optB88-vdW": 0.63, "HSE06-D3(BJ)": 0.5, "ωB97M-V": 0.66, "spread": "0.19 eV (32%)"}, "vibrations": "calculated", "log10_prefactor_per_second_at_250_C": 12.5}, "log10_rate_of_the_fastest_reaction_per_site_per_second": {"r²SCAN+rVV10": [3.8, 2.3, 1.2], "rev-vdW-DF2": [1.9, 0.6, -0.3], "optB88-vdW": [4.1, 3.8, 2.7], "HSE06-D3(BJ)": [4.1, 3.5, 2.3], "ωB97M-V": [4.0, 2.7, 1.5], "spread": [2.2, 3.2, 3.0]}, "other_reactions": [{"equation": "Hf(NEtMe)₄ → HfC₁₂H₃₂N₄*, with new covalent bonds, with further changes of bonds", "doubts": ["Some of these results are doubtful; see the notes after them."], "r²SCAN+rVV10": {"top_eV": 0.17, "reaction_energy_eV": -2.15}, "notes_on_the_results": {"doubts": ["Bonds other than its own changed too, and the energies include that.", "Its reaction energy is that of a lower form of the product, to which no way was calculated."]}}]}}, "inhibitor_on_the_clean_surfaces": {"W(110)": {"cell": "1.13 nm², 64 atoms before the gas, 3×3 k-points and 510 eV", "whole_molecule": {"held_by": "1 bond between its N and the face's W", "shortest_distances_Å": {"its N to the face's W": 2.41}, "its_most_stretched_bond": "Si–N, by 6%", "bader_charge_of_the_bound_molecule_e": -0.08, "binding_energy_eV": {"r²SCAN+rVV10": -1.38, "rev-vdW-DF2": -1.11, "optB88-vdW": -1.14, "spread": "0.27 eV (20%)"}, "vibrations": "calculated", "desorption": {"log10_prefactor_per_second_at_250_C": 19.1, "log10_rate_constant_per_second": {"r²SCAN+rVV10": [3.1, 6.2, 8.3], "rev-vdW-DF2": [6.4, 8.8, 10.5], "optB88-vdW": [6.1, 8.6, 10.2], "spread": [3.3, 2.6, 2.2]}}}, "fastest_reaction_by_r²SCAN+rVV10_at_250_C": {"equation": "SiMe₃(NMe₂) → C₅H₁₄NSi* + H*, by C–H scission", "doubts": ["Some of these results are doubtful; see the notes after them."], "sort": "scission of one of its C–H bonds", "lengths_at_its_top_Å": {"C–H, parting": 1.39}, "bader_charge_of_the_gas's_atoms_at_its_end_e": -1.13, "barrier_eV": {"r²SCAN+rVV10": 0.32, "rev-vdW-DF2": 0.34, "optB88-vdW": 0.43, "spread": "0.11 eV (34%)"}, "top_eV": {"r²SCAN+rVV10": -1.06, "rev-vdW-DF2": -0.76, "optB88-vdW": -0.7, "spread": "0.36 eV (34%)"}, "reaction_energy_eV": {"r²SCAN+rVV10": -2.61, "rev-vdW-DF2": -2.16, "optB88-vdW": -2.03, "spread": "0.58 eV (22%)"}, "vibrations": "calculated", "log10_prefactor_per_second_at_250_C": 12.1, "notes_on_the_results": {"doubts": ["Its reaction energy is that of a lower form of the product, to which no way was calculated."]}}, "log10_rate_of_the_fastest_reaction_per_site_per_second": {"r²SCAN+rVV10": [5.4, 5.3, 5.3], "rev-vdW-DF2": [5.4, 5.3, 4.8], "optB88-vdW": [5.4, 5.2, 4.4], "spread": [0.0, 0.1, 0.9]}, "other_reactions": [{"equation": "SiMe₃(NMe₂) → SiMe₃* + NMe₂*", "doubts": ["Some of these results are doubtful; see the notes after them."], "r²SCAN+rVV10": {"reaction_energy_eV": -2.57}, "notes_on_the_results": {"doubts": ["No path was found.", "On its path the molecule comes near its periodic image, so the values include that contact."]}}]}, "Si₃N₄": {"cell": "1.16 nm², 105 atoms before the gas, 1×1 k-points and 510 eV", "whole_molecule": {"held_by": "1 hydrogen bond between its N and the face's H", "shortest_distances_Å": {"its N to the face's H": 2.12}, "bader_charge_of_the_bound_molecule_e": 0.01, "binding_energy_eV": {"r²SCAN+rVV10": -0.71, "rev-vdW-DF2": -0.63, "optB88-vdW": -0.85, "HSE06-D3(BJ)": -0.76, "ωB97M-V": -0.79, "spread": "0.22 eV (31%)"}, "vibrations": "calculated", "desorption": {"log10_prefactor_per_second_at_250_C": 17.7, "log10_rate_constant_per_second": {"r²SCAN+rVV10": [10.6, 12.0, 12.9], "rev-vdW-DF2": [11.5, 12.8, "at once"], "optB88-vdW": [9.0, 10.7, 11.8], "HSE06-D3(BJ)": [10.0, 11.5, 12.5], "ωB97M-V": [9.7, 11.3, 12.3], "spread": [2.5, 2.1, null]}}}, "fastest_reaction_by_r²SCAN+rVV10_at_250_C": {"equation": "N–H* + SiMe₃(NMe₂) → N–SiMe₃* + HNMe₂", "sort": "exchange of its NMe₂ with the face's N–H", "lengths_at_its_top_Å": {"N–H, parting": 1.58, "H–N, forming": 1.1, "Si–N, forming": 2.41}, "barrier_eV": {"r²SCAN+rVV10": 1.38, "rev-vdW-DF2": 1.32, "optB88-vdW": 1.37, "HSE06-D3(BJ)": 1.37, "ωB97M-V": 1.45, "spread": "0.13 eV (9%)"}, "top_eV": {"r²SCAN+rVV10": 0.67, "rev-vdW-DF2": 0.69, "optB88-vdW": 0.52, "HSE06-D3(BJ)": 0.61, "ωB97M-V": 0.66, "spread": "0.17 eV (25%)"}, "reaction_energy_with_the_by_product_in_the_gas_eV": {"r²SCAN+rVV10": -0.42, "rev-vdW-DF2": -0.34, "optB88-vdW": -0.43, "HSE06-D3(BJ)": -0.54, "ωB97M-V": -0.44, "spread": "0.20 eV (48%)"}, "desorption_barrier_of_the_by_product_eV": {"r²SCAN+rVV10": 0.5, "rev-vdW-DF2": 0.45, "optB88-vdW": 0.59, "HSE06-D3(BJ)": 0.53, "ωB97M-V": 0.55, "spread": "0.14 eV (28%)"}, "vibrations": "calculated", "log10_prefactor_per_second_at_250_C": 11.4}, "log10_rate_of_the_fastest_reaction_per_site_per_second": {"r²SCAN+rVV10": [-9.9, -8.2, -7.1], "rev-vdW-DF2": [-10.1, -8.4, -7.2], "optB88-vdW": [-8.0, -6.8, -5.9], "HSE06-D3(BJ)": [-9.2, -7.7, -6.6], "ωB97M-V": [-9.8, -8.1, -7.0], "spread": [2.1, 1.6, 1.3]}}}, "inhibitor_layers": {"W(110)": {"form": "a layer of SiC₅H₁₄N from SiMe₃(NMe₂), held by C–W and N–W bonds (SiMe₃(NMe₂) → SiC₅H₁₄N* + ½ H₂)", "molecules_in_the_cell": 3, "molecules_per_nm2": 2.0, "height_Å": 5.4, "bonds_to_the_face": {"Si–W": {"for_each_molecule": 0.3, "mean_Å": 3.18}, "C–W": {"for_each_molecule": 2.3, "mean_Å": 2.36}, "N–W": {"for_each_molecule": 1.0, "mean_Å": 2.4}}, "share_of_the_face_hidden_from_above": 0.84, "widest_opening_from_above_Å": 1.4, "widest_opening_with_one_missing_Å": 7.0, "energy_of_adding_the_first_eV": {"r²SCAN+rVV10": -1.63, "rev-vdW-DF2": -1.39, "optB88-vdW": -1.34, "spread": "0.29 eV (18%)"}, "loss_by_heat": {"equation": "C₅H₁₄NSi* → CH₂* + C₄H₁₂NSi*", "doubts": ["Only the scission of one of each molecule's Si–C bonds was searched. Its other bonds may part far sooner.", "Some of these results are doubtful; see the notes after them."], "top_eV": {"r²SCAN+rVV10": 0.15, "rev-vdW-DF2": 0.16, "optB88-vdW": 0.23, "spread": "0.08 eV (53%)"}, "reaction_energy_eV": {"r²SCAN+rVV10": -0.3, "rev-vdW-DF2": -0.24, "optB88-vdW": -0.12, "spread": "0.18 eV (60%)"}, "vibrations": "calculated and estimated", "log10_rate_of_crossing_its_top_per_molecule_per_second": {"r²SCAN+rVV10": [10.7, 11.0, 11.3], "rev-vdW-DF2": [10.5, 10.9, 11.1], "optB88-vdW": [9.7, 10.2, 10.6], "spread": [1.0, 0.8, 0.7]}, "notes_on_the_results": {"doubts": ["By r²SCAN+rVV10 at 250 °C its product mostly falls back, so its rate of crossing is an upper limit on its decomposing by this path.", "In C₅H₁₄NSi* → CH₂* + C₄H₁₂NSi* nothing was followed to the gas. Its products lie where the path ended, which may be far above their lowest places. So the molecule may decompose nearly as fast as it crosses that top."]}}, "loss_by_H₂O": {"equation": "C₅H₁₄NSi* + H₂O → SiMe₃(NMe₂) + OH*", "doubts": ["Some of these results are doubtful; see the notes after them."], "top_eV": {"r²SCAN+rVV10": 0.29, "rev-vdW-DF2": 0.3, "optB88-vdW": 0.22, "spread": "0.08 eV (28%)"}, "reaction_energy_with_the_by_product_in_the_gas_eV": {"r²SCAN+rVV10": 0.43, "rev-vdW-DF2": 0.32, "optB88-vdW": 0.3, "spread": "0.13 eV (30%)"}, "the_same_with_the_product_settled_to_a_lower_form_which_the_rates_do_not_use_eV": {"r²SCAN+rVV10": 0.1, "rev-vdW-DF2": 0.02, "optB88-vdW": 0.02, "spread": "0.08 eV (80%)"}, "vibrations": "calculated", "log10_rate_per_molecule_per_second": {"r²SCAN+rVV10": [-1.4, -0.8, -0.4], "rev-vdW-DF2": [-1.6, -1.0, -0.5], "optB88-vdW": [-0.6, -0.1, 0.2], "spread": [1.0, 0.9, 0.7]}, "notes_on_the_results": {"doubts": ["The layer is crowded, in that its weakest molecule gains 0.3 eV less than a lone one in r²SCAN+rVV10. Any one molecule's loss can relieve that, so a fast loss may only thin the layer."]}}}, "Si₃N₄": {"no_layer": "No layer was built, since by r²SCAN+rVV10 the whole molecule leaves within a second even at 100 °C, and no reaction that was found would leave a lasting product within an hour at 1 kPa and up to 400 °C."}}, "precursor_on_a_full_layer": {"W(110)": {"note": "These take the layer as given, though r²SCAN+rVV10 doesn't show it to stay at 150 or 250 or 350 °C.", "cell": "1.48 nm², with 147 atoms in the slab and its layer, 2×2 k-points and a cutoff of 510 eV", "whole_molecule": {"held_by": "no bond or hydrogen bond, going by distances", "shortest_distances_Å": {"its H to an inhibitor's H": 2.19}, "height_of_its_Hf_above_the_undisturbed_layer's_highest_heavy_atom_Å": 2.9, "bader_charge_of_the_bound_molecule_e": -0.01, "binding_energy_eV": {"r²SCAN+rVV10": -0.78, "rev-vdW-DF2": -0.68, "optB88-vdW": -1.04, "spread": "0.36 eV (46%)"}, "vibrations": "estimated", "desorption": {"log10_rate_constant_per_second": {"r²SCAN+rVV10": [12.4, "at once", "at once"], "rev-vdW-DF2": ["at once", "at once", "at once"], "optB88-vdW": [9.4, 11.5, 12.9]}}}, "fastest_reaction_by_r²SCAN+rVV10_at_250_C": {"equation": "Hf(NEtMe)₄ → C₁₂H₃₁HfN₄* + H*, by C–H scission", "doubts": ["Some of these results are doubtful; see the notes after them."], "sort": "scission of one of its C–H bonds", "lengths_at_its_top_Å": {"C–H, parting": 1.48}, "barrier_eV": {"r²SCAN+rVV10": 1.37, "rev-vdW-DF2": 1.45, "optB88-vdW": 1.43, "spread": "0.08 eV (6%)"}, "top_eV": {"r²SCAN+rVV10": 0.59, "rev-vdW-DF2": 0.77, "optB88-vdW": 0.39, "spread": "0.38 eV (64%)"}, "reaction_energy_eV": {"r²SCAN+rVV10": -0.63, "rev-vdW-DF2": -0.3, "optB88-vdW": -0.64, "spread": "0.34 eV (54%)"}, "vibrations": "estimated", "log10_prefactor_per_second_at_250_C": 12.7, "notes_on_the_results": {"doubts": ["By r²SCAN+rVV10 at 250 °C its H could return within a second, so its rate holds only if that H is carried off.", "The search moved inhibitors by up to 1.5 Å across the face, and the energies include that. No barrier to those moves was calculated, so the layer may block more than this shows."]}}, "log10_rate_of_the_fastest_reaction_per_site_per_second": {"r²SCAN+rVV10": [-9.6, -8.5, -7.8], "rev-vdW-DF2": [-11.8, -10.3, -9.2], "optB88-vdW": [-7.2, -6.6, -6.1], "spread": [4.6, 3.7, 3.1]}, "other_reactions": [{"equation": "Hf(NEtMe)₄ → Hf(NEtMe)₃* + NEtMe*", "doubts": ["Some of these results are doubtful; see the notes after them."], "r²SCAN+rVV10": {"top_eV": 1.55, "reaction_energy_eV": 0.73}, "notes_on_the_results": {"doubts": ["At 250 °C its product mostly falls back.", "The search moved inhibitors by up to 2.6 Å across the face, and the energies include that. No barrier to those moves was calculated, so the layer may block more than this shows."]}}]}}, "precursor_on_a_layer_with_one_molecule_missing": {"W(110)": {"note": "These take the layer as given, though r²SCAN+rVV10 doesn't show it to stay at 150 or 250 or 350 °C.", "cell": "1.48 nm², with 126 atoms in the slab and its layer, 2×2 k-points and a cutoff of 510 eV", "not_searched": ["No further reaction was searched, since in the learned potential the precursor reacts freely with the face itself."], "whole_molecule": {"held_by": "bonding of its N to the face's W and bonding of its Hf to the face's W", "shortest_distances_Å": {"its Hf to the face's W": 3.16, "its N to the face's W": 2.27}, "height_of_its_Hf_above_the_undisturbed_layer's_highest_heavy_atom_Å": -1.9, "bader_charge_of_the_bound_molecule_e": -0.31, "binding_energy_eV": {"r²SCAN+rVV10": -2.15, "rev-vdW-DF2": -1.65, "optB88-vdW": -1.88, "spread": "0.50 eV (23%)"}, "vibrations": "estimated", "desorption": {"log10_prefactor_per_second_at_250_C": 25.3, "log10_rate_constant_per_second": {"r²SCAN+rVV10": [-0.1, 4.8, 8.1], "rev-vdW-DF2": [5.9, 9.6, 12.1], "optB88-vdW": [3.1, 7.4, 10.2], "spread": [6.0, 4.8, 4.0]}}}, "fastest_reaction_by_r²SCAN+rVV10_at_250_C": {"equation": "Hf(NEtMe)₄ → C₁₂H₃₁HfN₄* + H*, by C–H scission", "sort": "scission of one of its C–H bonds", "lengths_at_its_top_Å": {"C–H, parting": 1.48}, "barrier_eV": {"r²SCAN+rVV10": 0.44, "rev-vdW-DF2": 0.44, "optB88-vdW": 0.53, "spread": "0.09 eV (20%)"}, "top_eV": {"r²SCAN+rVV10": -1.71, "rev-vdW-DF2": -1.21, "optB88-vdW": -1.36, "spread": "0.50 eV (29%)"}, "reaction_energy_eV": {"r²SCAN+rVV10": -3.41, "rev-vdW-DF2": -2.74, "optB88-vdW": -2.85, "spread": "0.67 eV (20%)"}, "vibrations": "estimated", "log10_prefactor_per_second_at_250_C": 13.3}, "log10_rate_of_the_fastest_reaction_per_site_per_second": {"r²SCAN+rVV10": [4.1, 4.1, 4.0], "rev-vdW-DF2": [4.1, 3.7, 2.0], "optB88-vdW": [4.1, 4.0, 3.1], "spread": [0.0, 0.4, 2.0]}}}, "comparison": {"about": "These are calculated steps on ideal slabs, and no forecast of whether or where a film grows, even where the methods agree. A rule that we built on such steps called 22 of 50 published cases of selective deposition rightly (44%), where always saying “no selectivity” gets 25. What follows comes from the same states as the rates above. The precursor's uptake is how often an empty site gains it for at least a second. Where the bound molecule stays that long, every collision is assumed to count, less any that a calculated saddle before that state turns back. Otherwise it's the collisions times the chance of its likeliest reaction that leaves its central atom there. It has a range where a product can fall back or carry that atom off, or where the whole molecule, if it ignored its neighbours, would fill most sites but leaves within a second, as the further step that uses that state up takes a second or no time. Where r²SCAN+rVV10 has a by-product leave within that second, its calculated exit is the further step, and gives no range. By our own criterion the inhibitor stays where a lone molecule takes the layer's form within 100 s at 100 Pa, and then can't return to the gas within a second. A form that loses an H to a metal, or an acidic one to a bare metallic nitride's N or a metal's adsorbed O (whose hop to the metal is assumed), stays instead unless it's over 0.2 eV uphill in free energy, with that H adsorbed or gone as H₂ at 0.1 Pa, and always where we lack the H's energy. The layer is then taken to be complete, unless heat removes one of its molecules, or takes one over the top of a scission on a metal (other than a β hydrogen's), within a second, which may only thin it, and the precursor then has no rate. Nor has it where a form that wouldn't last crosses such a top, or loses one of two fragments other than H, sooner than it returns to the gas. Otherwise, where no form stays the surface is taken to be clean, though a few molecules may still break there, and where only another form does, whose layer wasn't calculated, the precursor has no rate. A layer is full by our own cut-off on what a further molecule gains, and a missing molecule's site is as it was before the inhibitor came. Further bonds, cross-links and reactions of a molecule's leftover ligands are left out, and only a few sorts of loss were searched. A form that has given off a by-product is assumed not to return, though on a hydroxylated oxide it might, by taking a neighbouring OH's proton.", "the_inhibitor's_fate": {"W(110)": {"note": "These leave out a possible way of decomposing, which wasn't searched.", "r²SCAN+rVV10": ["thins or decomposes", "thins or decomposes", "thins or decomposes"], "rev-vdW-DF2": ["thins or decomposes", "thins or decomposes", "thins or decomposes"], "optB88-vdW": ["thins or decomposes", "thins or decomposes", "thins or decomposes"]}, "Si₃N₄": {"r²SCAN+rVV10": ["reacts too slowly to stay", "reacts too slowly to stay", "reacts too slowly to stay"], "rev-vdW-DF2": ["reacts too slowly to stay", "reacts too slowly to stay", "reacts too slowly to stay"], "optB88-vdW": ["reacts too slowly to stay", "reacts too slowly to stay", "reacts too slowly to stay"], "HSE06-D3(BJ)": ["reacts too slowly to stay", "reacts too slowly to stay", "reacts too slowly to stay"], "ωB97M-V": ["reacts too slowly to stay", "reacts too slowly to stay", "reacts too slowly to stay"]}}, "log10_of_the_precursor's_uptake_on_W(110)_over_that_on_Si₃N₄": {"without the inhibitor": {"r²SCAN+rVV10": [0.3, 1.7, 2.8], "rev-vdW-DF2": [2.2, 3.5, 4.3], "optB88-vdW": [0.0, 0.3, 1.3], "spread": [2.2, 3.2, 3.0]}}, "at_250_C": {"the inhibitor": "By r²SCAN+rVV10, on W(110) the inhibitor thins or decomposes, and on Si₃N₄ it reacts too slowly to stay. On W(110) heat breaks up a better-held molecule of the layer in very roughly 10^-11 s (C₅H₁₄NSi* → CH₂* + C₄H₁₂NSi*, -0.3 eV), though its fragments may rejoin. What that leaves can differ from the calculated gap. On W(110) H₂O removes a better-held molecule of the layer in about 10^1 s (C₅H₁₄NSi* + H₂O → SiMe₃(NMe₂) + OH*, +0.4 eV), which may only thin it, as it's crowded. What that leaves can differ from the calculated gap.", "without the inhibitor": "By r²SCAN+rVV10, on W(110) the precursor binds by 3.8 eV and stays, and is assumed to be taken up at every collision, which is an upper limit, as any barrier on its way in is left out. On Si₃N₄ the precursor is taken up by reacting (N–H* + Hf(NEtMe)₄ → N–Hf(NEtMe)₃* + HNEtMe), at about 10^2 s⁻¹. Its calculated uptake is at least tenfold faster on W(110) by r²SCAN+rVV10 and rev-vdW-DF2, but within tenfold on the two by optB88-vdW. It's over 1 s⁻¹ on both by all 3 methods."}}, "run_times": {"about": "Measured hours of all the calculations that this pair draws on, most of which other records share. A card is a GPU.", "programs": ["dft", "dft", "PET-MAD-S 1.6.0", "dft-python", "simple-dftd3 1.7"], "r²SCAN+rVV10": {"core_hours": 1894.93}, "rev-vdW-DF2": {"core_hours": 118.42}, "optB88-vdW": {"core_hours": 125.87}, "HSE06-D3(BJ)": {"core_hours": 13.9, "card_hours": 0.06}, "ωB97M-V": {"core_hours": 1.41, "card_hours": 0.28}, "searches, and other runs": {"core_hours": 414.3, "card_hours": 0.16}}}